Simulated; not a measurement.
{"formula": "TlNdTe2", "space_group": "R-3m", "property": "lattice thermal conductivity", "of": {"temperature_K": 600}, "method": {"name": "the phonons' Boltzmann equation with three-phonon, four-phonon and isotope scattering, and wave-like tunnelling between branches, on forces from r²SCAN+rVV10", "program": "Our DFT code, phono3py 4.13 and FourPhonon 1.3, with our own scripts for the force constants", "known_error": "In our tests near 300 K, some in PBEsol, crystals that were too anharmonic for this method or had imaginary modes came out at 0.3 to 4 times the measured value."}, "notes": ["The crystal is taken as perfectly ordered, and any mixing of its elements on one kind of site, as in a solid solution, would usually lower the conductivity, and greatly if their masses differ widely.", "Wavevectors q are in the reciprocal axes of the conventional cell.", "The vibrations are calculated without spin–orbit coupling, which can shift them with such heavy atoms.", "Our tests of these vibrations against measurement had no crystal with a partly filled 4f shell in the core.", "The remaining notes are on the crystal's structure and ground state.", "Nd is calculated as trivalent, with its 4f electrons held in the core, so their moment and levels are left out. Its PAW file is pslibrary's, regenerated with an added f projector that was set by agreement with VASP.", "Without spin–orbit coupling, a narrow gap in r²SCAN+rVV10 of a compound of Sb, Te, Hg or Tl can be too wide as well as too narrow.", "With spin–orbit coupling a gap in r²SCAN+rVV10 is usually too narrow, so it needn't be nearer the real one than the gap without.", "The ground state's values with spin–orbit coupling are our DFT code's without it, plus the changes that VASP finds in r²SCAN, since our DFT code can't add it with our PAW files that hold 4f electrons in the core."], "caution": "Some of these results are doubtful; see the notes after them.", "structure": {"cell": {"a": 4.529, "c": 24.226}, "sites": [["Tl", "3a", 0, 0, 0], ["Nd", "3b", 0, 0, 0.5], ["Te", "6c", 0, 0, 0.2412]], "relaxed_in": "r²SCAN+rVV10", "starting_structure": "a calculated one from the Materials Project"}, "values": {"conductivity_W_per_m_K": null}, "ground_state": {"method": "r²SCAN+rVV10", "program": "our DFT code", "energy_above_hull_meV_per_atom": 0, "magnetic_order_without_4f_moments": "none"}, "notes_on_the_results": {"notes": ["The conductivity isn't settled, since in displacements as large as thermal motion's at 600 K the cubic forces are 32.2% of the harmonic ones, and we trust force constants of the lattice at rest only up to 30%. The fitted force constants give no imaginary phonon.", "Its phonons' widths are on average 8.1% of their frequencies, where we trust this perturbation theory only up to 8%. The solution itself came to 0.62 W/(m K), as a mean over directions. That and the figures below may be far off, and count as no values. In our tests, crystals that were too anharmonic mostly came out at 0.4 to 0.9 times their measured conductivities, but CuI at 4 times. The force constants were fitted to the forces in 108 randomly displaced supercells, with Born charges found by perturbation theory in our DFT code with r²SCAN.", "By direction, the solution came to 0.65 W/(m K) in the plane of a and b, and 0.56 along c.", "The heat capacity is 1.15 MJ/(m³ K). In displacements as large as classical thermal motion's, the cubic forces are 32% of the harmonic ones. The strongest bonds set that figure, which says little of a loosely held atom. Over all the modes, most of which carry little heat, the phonons' widths are on average 8.1% of their frequencies. Four-phonon collisions make 25% of the scattering of those that carry the heat.", "Half of the heat is carried by phonons below 26 cm⁻¹, and nine tenths below 96, in a spectrum that reaches 161. Half is carried by free paths of over 8.0 nm, in modes that hold 1.7% of the heat capacity. Half is carried by phonons that are faster than 1.5 km/s, and half by those that live longer than 5.0 ps. These medians follow whichever modes still carry the heat, so more scattering can raise them.", "By frequency, in steps of 20 cm⁻¹ from zero, the shares of the heat are 35, 40, 6, 8, 1, 3 and 6%, with 1% above 140. By branch, counted from the lowest at each wavevector, the first 6 carry 37, 25, 15, 2, 6 and 5%, and the other 6 together 11%.", "These are the 8 modes with the largest shares of the heat on this mesh of 3,969 wavevectors, each with its number of equivalent wavevectors, its frequency, speed and lifetime, and their joint share: branch 2 at q = (1/21, 0, 1/3), ×6, 9 cm⁻¹, 1.8 km/s, 78 ps, 3.5%; branch 1 at q = (0, 1/21, 1/3), ×6, 9 cm⁻¹, 1.5 km/s, 100 ps, 3.4%; branch 3 at q = (1/21, 0, 0), ×6, 12 cm⁻¹, 3.2 km/s, 22 ps, 3.1%; branch 1 at q = (1/21, 0, 0), ×6, 7 cm⁻¹, 2.0 km/s, 41 ps, 2.4%; branch 3 at q = (0, 0, 1/3), ×2, 13 cm⁻¹, 2.7 km/s, 45 ps, 2.1%; branch 2 at q = (1/21, 0, 0), ×6, 7 cm⁻¹, 2.1 km/s, 27 ps, 1.8%; branch 1 at q = (1/21, 0, 1/3), ×6, 9 cm⁻¹, 1.5 km/s, 55 ps, 1.7%; branch 2 at q = (1/21, 1/21, 1/3), ×12, 14 cm⁻¹, 2.1 km/s, 16 ps, 1.5%. The modes nearest Γ also stand for the longer waves that the mesh misses, so their shares, and those of the lowest frequencies, depend on the mesh. The four-phonon rates are sampled at random, so the lifetime and share of a mode that is scattered mostly that way can be far off.", "It would be 35% higher without four-phonon scattering, the same with one isotope of each element, and 1% lower by relaxation times, which treat every collision as resisting the flow. Tunnelling between modes gives 17% of it, or 0.11 W/(m K), which is left out of the shares of the heat above. Our own correction for the longest sound waves, which phono3py's mesh samples poorly, gives 7% of the conductivity. In grains of 100 nm, whose walls scatter every phonon, it is 0.53 W/(m K), or 85% as much. That includes 0.11 W/(m K) of tunnelling, which was calculated again with the walls' scattering added to the modes' widths. Of the heat in those grains, tunnelling aside, half is carried below 30 cm⁻¹ and nine tenths below 114, and the lowest three branches carry 72%. With tunnelling, the conductivity within such a grain is 0.57 W/(m K) along a, 0.57 along b and 0.44 along c. Tunnelling isn't calculated again for the mean values without four-phonon scattering and with one isotope of each element, but is held at 0.11 W/(m K).", "By the fitted force constants, the lowest optical mode at Γ is 45 cm⁻¹, moving the atoms mostly perpendicular to c, with 65% of its kinetic energy on Tl, 18% on Nd and 16% on Te; and the lowest mode of the waves that double the cell, at q = (0, 1/2, 1), is 31 cm⁻¹, with 64% of its kinetic energy on Tl, 23% on Te and 14% on Nd. Under 40 cm⁻¹ the fit can be off by tens of cm⁻¹, and can hide a weak instability. A mode can be low because its atoms are heavy, so these shares needn't show which atom is held most loosely.", "At 600 K its phonons are strongly damped. Heat then also shifts their frequencies, which is left out, and can change the value by a third or more. The 4f levels of Nd, which scatter phonons and hold heat in a real crystal, are left out.", "A separate calculation of its harmonic spectrum, by frozen waves, found no imaginary mode at its own wavevectors.", "The remaining notes are on the crystal's structure and ground state.", "The ground state's band edges weren't searched for again with spin–orbit coupling, so its gap with that may be too wide."]}, "run_times": {"this_property": ["Drawing of randomly displaced supercells: 1 s on 4 vCPUs (AMD EPYC).", "Our DFT code, r²SCAN+rVV10 single point, 56 runs: from 8 s (28 atoms, 8 k-points) to 23 s (32 atoms, 18 k-points) on 16 vCPUs (AMD EPYC), summing to 13 min.", "Our DFT code, r²SCAN+rVV10 single point, 56 runs: from 13 s (16 atoms, 2×2×2 k-mesh) to 46 s (20 atoms, 8 k-points) on 4 vCPUs (AMD EPYC), summing to 22 min.", "Our DFT code, r²SCAN DFPT permittivity and Born charges with their ground state (4 atoms, 196 k-points, 256-point k-mesh for the field's response in a reduced basis, 2,160-point k-mesh for the sum of the electric susceptibility): 4.0 min on 4 vCPUs (AMD EPYC).", "phono3py and FourPhonon, phonon Boltzmann transport with three-phonon scattering and randomly sampled four-phonon processes, after a fit of force constants to given forces (4 atoms, 3,969 three-phonon q-points): 3.1 min on 16 vCPUs (Intel Xeon).", "Together these used 6.2 vCPU-hours."]}}